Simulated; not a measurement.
{"material": "amorphous Sb₃₁Ge₂₉Te₂₇Se₁₃", "family": "selector and phase-change alloys", "design": {"base": "Sb", "second": "Se", "second_percent": 13, "third": "Ge", "third_percent": 29, "fourth": "Te", "fourth_percent": 27}, "nominal_atomic_percent": {"Ge": 29.0, "Sb": 31.0, "Se": 13.0, "Te": 27.0}, "method": "One cell of this glass, which learned potentials quenched from the melt and DFT then relaxed. One cell's values scatter about the glass's. The melts were cooled under a load, which was chosen to bring six trial glasses near their measured densities. So fast a quench leaves more disorder than a real glass has, and the composition may really crystallise or unmix. The cells were relaxed in r²SCAN+rVV10 at one k-point, without spin, first by VASP and then more tightly by our DFT code, which moved this cell's atoms by up to 0.18 Å. The density, the neighbours, the spectrum and HSE06's levels are our DFT code's, of the cells as it left them. The moduli, the formation energy and any dielectric constant are VASP's, of the cells as VASP had left them. A cell counts as relaxed if no force is over 0.15 eV/Å. A learned potential proposes how the ions follow a strain or a field, and directions in which it slides are pinned. That can leave one cell's modulus a fifth too high. The moduli are Voigt's averages, an upper bound. Neighbours are counted within 0.4 Å of the sum of their covalent radii but not across four-membered rings, and their means are over the atoms. The mean bond length averages each kind of bond's median. The formation energy is from the elements' crystals and molecules, whose runs had their own cutoff and k-meshes, with no correction. The electrons' responses are plain r²SCAN's. The spectrum is our DFT code's, of independent electrons on a 2×2×2 mesh, with the empty bands raised by HSE06's shift. Tauc's line is fitted where α is 100,000 to 400,000 per cm. The index is at 1550 nm, from that spectrum alone. The index leaves out the defects' absorption, below the Tauc gap or under 0.25 eV in r²SCAN. A nearly gapless cell's index can be a fifth from the others'. In plain r²SCAN this cell's gap is 0.33 eV at Γ, but 0.03 eV on the spectrum's mesh, so a gap at Γ overstates its band gap.", "check_against_measurements": {"summary": "Against measurements on chalcogenide films and glasses, this method's mean error, and its root-mean-square error in a change, were: density 3% low and 4% (32 cases, and 1 with no value); Young's modulus 14% low and 20% (32 cases); index 7% high and 11% (18 cases); dielectric constant κ 4% high and 24% (8 cases, and 2 with no value); Tauc gap 22% low and 29% (27 cases). Over amorphous materials of all sorts, they were 1% high and 2% for 50 bond lengths, and 1% high and 13% for 53 coordination numbers. Between like materials the Tauc gap did no better than predicting no change. There were too few cases to judge dielectric constant κ. No formation energy or thermal conductivity was compared. The check didn't have our DFT code's relaxation, spectra and levels, so the errors with those are untested.", "properties": {"density": {"bar": "met", "least_change_taken_as_resolved": "10%"}, "Young's modulus": {"bar": "missed, with an error in a change of 20%, against a bar of 13% and 44% for predicting no change", "least_change_taken_as_resolved": "22%"}, "refractive index": {"bar": "missed, with an error in a change of 11%, against a bar of 3.5% and 22% for predicting no change", "least_change_taken_as_resolved": "13%"}, "mean bond length": {"bar": "missed, with an error in a change of 2.7% among films, against a bar of 2% and 22% for predicting no change", "least_change_taken_as_resolved": "4%"}, "mean coordination number": {"bar": "missed, with an error in a change of 13% (15% among films), against a bar of 10% and 69% for predicting no change", "least_change_taken_as_resolved": "17%"}}, "failed": {"Tauc gap, between like materials": "an error in a change of 29%, against a bar of 9% and 24% for predicting no change"}}, "atoms_in_the_cell": {"Ge": 28, "Sb": 30, "Se": 13, "Te": 26}, "density_g_per_cm3": 5.68, "youngs_modulus_gpa": null, "mean_coordination": 3.031, "mean_bond_length_angstrom": 2.719, "formation_energy_ev_per_atom": 0.023, "refractive_index": 4.995, "tauc_gap_ev": 0.31, "bulk_modulus_gpa": null, "shear_modulus_gpa": null, "hse06_gap_between_levels_at_gamma_ev": 0.479, "failures": ["It gave no response to a field. As VASP had left it, its gap in r²SCAN is under 0.25 eV, which is too narrow for a finite field."], "structure_from_the_learned_potential": {"cubic_cell_side_angstrom": 14.317, "positions_angstrom": {"Ge": [[3.833, 12.652, 4.224], [2.057, 6.407, 9.44], [3.617, 4.095, 0.586], [11.471, 6.689, 4.617], [6.58, 1.257, 4.321], [8.025, 4.195, 9.083], [7.202, 0.533, 6.603], [9.752, 1.715, 4.717], [9.898, 13.368, 5.254], [13.557, 12.302, 5.834], [1.634, 0.722, 7.491], [6.847, 12.361, 6.576], [3.362, 12.642, 12.783], [11.415, 3.687, 12.578], [14.092, 9.473, 9.53], [10.847, 9.401, 6.683], [12.334, 0.361, 8.997], [9.297, 11.484, 11.999], [11.868, 4.0, 8.679], [1.138, 2.963, 8.449], [8.876, 9.027, 5.179], [0.795, 0.555, 12.612], [4.358, 0.642, 3.617], [8.706, 0.374, 9.008], [9.594, 3.315, 1.226], [6.673, 3.634, 4.876], [6.78, 11.462, 12.533], [7.878, 0.938, 12.67]], "Sb": [[6.825, 7.65, 6.236], [4.336, 11.536, 6.647], [4.557, 9.101, 5.092], [2.314, 13.06, 9.269], [5.187, 10.839, 2.712], [7.304, 8.68, 8.912], [7.785, 7.547, 12.591], [5.384, 9.141, 12.597], [12.209, 1.537, 3.592], [7.203, 5.485, 0.29], [3.11, 5.039, 5.575], [3.385, 1.399, 1.211], [1.544, 10.014, 11.472], [13.346, 6.238, 11.545], [11.628, 10.237, 10.363], [3.357, 6.826, 1.147], [1.51, 9.782, 3.696], [9.08, 4.279, 4.077], [8.19, 11.66, 8.78], [4.538, 9.681, 9.655], [13.494, 5.75, 1.322], [14.107, 3.071, 0.189], [10.402, 8.08, 8.921], [5.779, 4.105, 7.312], [13.781, 6.897, 8.764], [5.964, 7.09, 2.387], [11.812, 8.453, 12.62], [14.091, 9.675, 13.836], [3.032, 1.96, 5.509], [13.142, 8.448, 5.66]], "Se": [[13.676, 0.394, 6.719], [1.946, 3.848, 13.184], [12.614, 4.845, 3.591], [1.66, 13.329, 0.098], [10.741, 5.121, 10.656], [4.972, 4.604, 3.556], [8.993, 3.124, 13.11], [10.483, 1.926, 8.022], [2.892, 4.131, 9.553], [3.62, 7.576, 8.133], [11.518, 1.717, 1.095], [4.945, 1.522, 7.405], [5.424, 4.136, 13.319]], "Te": [[7.357, 9.26, 0.884], [10.008, 5.534, 6.492], [0.226, 4.293, 6.432], [10.059, 14.046, 11.547], [5.581, 12.996, 0.016], [0.962, 10.777, 7.579], [6.513, 6.066, 10.331], [1.72, 6.483, 3.398], [5.849, 12.502, 10.245], [13.628, 2.486, 10.276], [14.299, 12.87, 10.862], [10.217, 11.219, 0.173], [10.87, 5.63, 0.184], [8.376, 0.685, 2.577], [11.06, 11.931, 7.353], [2.89, 10.008, 1.229], [8.082, 11.434, 4.381], [1.259, 12.679, 3.79], [1.08, 2.14, 2.617], [6.919, 1.976, 10.274], [9.751, 7.902, 2.983], [12.817, 12.171, 14.046], [11.848, 13.048, 3.476], [3.242, 0.727, 11.387], [13.125, 9.419, 2.95], [2.004, 7.169, 11.993]]}}, "structure_relaxed_by_dft": {"cubic_cell_side_angstrom": 14.314, "positions_angstrom": {"Ge": [[3.93, 12.558, 4.166], [1.906, 6.358, 9.266], [3.454, 4.268, 0.417], [11.495, 6.619, 4.744], [6.483, 1.289, 4.275], [7.938, 4.068, 8.96], [7.502, 0.697, 6.456], [9.555, 1.476, 4.787], [10.145, 13.14, 4.918], [13.627, 12.228, 5.96], [1.646, 0.753, 7.428], [7.065, 12.508, 6.398], [3.477, 12.742, 12.893], [11.19, 3.501, 12.675], [14.08, 9.495, 9.496], [10.854, 9.457, 6.72], [12.304, 0.44, 9.025], [9.321, 11.378, 12.074], [11.909, 4.149, 8.678], [1.162, 2.966, 8.438], [8.898, 9.003, 5.239], [0.838, 0.67, 12.541], [4.248, 0.584, 3.681], [8.834, 0.234, 8.976], [9.357, 3.166, 1.323], [6.669, 3.7, 4.713], [6.913, 11.167, 13.11], [7.869, 0.7, 12.596]], "Sb": [[6.835, 7.662, 6.3], [4.528, 11.729, 6.622], [4.661, 9.208, 5.216], [2.562, 13.279, 9.276], [5.259, 10.759, 2.667], [7.388, 8.627, 8.971], [7.779, 7.575, 12.564], [5.305, 9.022, 12.728], [12.099, 1.433, 3.691], [7.048, 5.549, 0.231], [2.917, 5.412, 5.799], [3.342, 1.434, 1.281], [1.617, 9.922, 11.396], [13.175, 6.186, 11.584], [11.602, 10.301, 10.428], [3.11, 7.021, 1.151], [1.458, 9.765, 3.808], [9.168, 4.161, 4.104], [8.082, 11.698, 8.744], [4.63, 9.55, 9.979], [13.318, 5.701, 1.225], [13.998, 3.0, 0.275], [10.422, 8.103, 8.97], [5.766, 4.166, 7.187], [13.604, 6.865, 8.819], [5.721, 6.989, 2.351], [11.732, 8.497, 12.658], [14.154, 9.627, 13.746], [3.011, 2.04, 5.522], [13.138, 8.475, 5.699]], "Se": [[13.658, 0.36, 6.754], [1.714, 3.89, 13.137], [12.596, 4.828, 3.588], [1.888, 13.687, 0.32], [10.741, 5.134, 10.791], [5.049, 4.554, 3.155], [8.776, 2.972, 13.163], [10.628, 2.101, 8.059], [2.919, 4.182, 9.474], [3.0, 7.514, 7.443], [11.371, 1.703, 1.188], [4.864, 1.667, 7.394], [5.203, 4.447, 13.108]], "Te": [[8.036, 9.451, 0.661], [10.002, 5.457, 6.594], [0.24, 4.374, 6.429], [10.128, 13.962, 11.545], [5.565, 12.988, 0.269], [1.145, 10.894, 7.694], [6.452, 5.989, 10.224], [1.543, 6.549, 3.441], [5.66, 12.159, 10.279], [13.671, 2.539, 10.276], [0.217, 12.913, 10.813], [10.433, 11.156, 0.22], [10.689, 5.517, 0.198], [8.259, 0.576, 2.515], [10.988, 12.005, 7.338], [2.815, 10.051, 1.29], [8.182, 11.303, 4.197], [1.33, 12.662, 3.875], [1.117, 2.4, 2.698], [6.895, 1.673, 10.17], [9.783, 7.761, 3.099], [13.181, 12.206, 13.965], [12.191, 12.939, 3.246], [3.355, 0.866, 11.51], [13.059, 9.419, 2.991], [2.158, 7.144, 11.778]]}}, "structure_as_vasp_had_left_it": {"cubic_cell_side_angstrom": 14.323, "positions_angstrom": {"Ge": [[3.921, 12.55, 4.178], [1.928, 6.355, 9.263], [3.483, 4.261, 0.404], [11.507, 6.663, 4.754], [6.522, 1.287, 4.245], [7.974, 4.056, 8.977], [7.335, 0.675, 6.504], [9.596, 1.599, 4.819], [10.057, 13.23, 5.019], [13.571, 12.294, 5.911], [1.644, 0.746, 7.402], [6.936, 12.474, 6.45], [3.486, 12.743, 12.879], [11.227, 3.505, 12.676], [14.091, 9.486, 9.523], [10.863, 9.499, 6.752], [12.314, 0.459, 9.014], [9.35, 11.39, 12.082], [11.918, 4.159, 8.671], [1.186, 2.964, 8.431], [8.906, 9.027, 5.271], [0.816, 0.671, 12.552], [4.276, 0.567, 3.671], [8.822, 0.213, 8.98], [9.39, 3.134, 1.321], [6.693, 3.707, 4.681], [6.932, 11.164, 13.127], [7.907, 0.676, 12.604]], "Sb": [[6.853, 7.642, 6.316], [4.417, 11.626, 6.636], [4.662, 9.142, 5.169], [2.503, 13.26, 9.27], [5.271, 10.768, 2.664], [7.384, 8.617, 8.998], [7.793, 7.57, 12.547], [5.311, 9.021, 12.741], [12.124, 1.5, 3.699], [7.077, 5.54, 0.217], [2.945, 5.418, 5.767], [3.366, 1.418, 1.259], [1.621, 9.922, 11.427], [13.203, 6.186, 11.602], [11.61, 10.303, 10.46], [3.128, 7.029, 1.113], [1.471, 9.764, 3.806], [9.177, 4.252, 4.038], [8.043, 11.705, 8.77], [4.596, 9.543, 9.989], [13.344, 5.724, 1.221], [14.02, 3.008, 0.27], [10.434, 8.109, 8.984], [5.801, 4.156, 7.17], [13.622, 6.856, 8.819], [5.734, 6.97, 2.346], [11.734, 8.486, 12.691], [14.16, 9.626, 13.786], [3.034, 2.042, 5.499], [13.155, 8.512, 5.732]], "Se": [[13.653, 0.423, 6.722], [1.732, 3.896, 13.136], [12.608, 4.865, 3.595], [1.899, 13.688, 0.309], [10.76, 5.14, 10.799], [5.048, 4.522, 3.122], [8.806, 2.955, 13.169], [10.613, 2.114, 8.075], [2.949, 4.174, 9.474], [3.028, 7.507, 7.43], [11.418, 1.696, 1.175], [4.936, 1.617, 7.378], [5.238, 4.416, 13.104]], "Te": [[8.047, 9.455, 0.65], [9.998, 5.485, 6.586], [0.268, 4.383, 6.422], [10.168, 13.968, 11.516], [5.577, 13.002, 0.257], [1.111, 10.879, 7.707], [6.453, 5.973, 10.235], [1.547, 6.55, 3.405], [5.597, 12.171, 10.263], [13.693, 2.557, 10.272], [0.17, 12.906, 10.843], [10.453, 11.195, 0.233], [10.702, 5.514, 0.203], [8.337, 0.565, 2.543], [10.991, 12.048, 7.404], [2.822, 10.048, 1.278], [8.141, 11.335, 4.257], [1.326, 12.668, 3.84], [1.138, 2.362, 2.696], [6.895, 1.663, 10.201], [9.816, 7.841, 3.103], [13.2, 12.221, 14.046], [12.115, 12.976, 3.343], [3.328, 0.863, 11.502], [13.067, 9.443, 3.013], [2.163, 7.133, 11.793]]}}, "notes_on_the_results": {"why_null": "Values of youngs_modulus_gpa, bulk_modulus_gpa and shear_modulus_gpa that aren't known to be sound are left out."}, "run_times": ["melt and quench on a learned NEP in LAMMPS, and an anneal on PET-MAD-S 1.6, 6 runs (97 to 103 atoms): 1,062 to 1,618 s each on 4 vCPUs (AMD EPYC).", "r²SCAN+rVV10 relaxation in our DFT code, 6 runs (97 to 103 atoms): 79 to 158 s each on 8 vCPUs (AMD EPYC).", "r²SCAN optical spectrum and HSE06 levels in our DFT code, 6 runs (97 to 103 atoms): 111 to 311 s each on 16 vCPUs (AMD EPYC, Intel Xeon)."]}